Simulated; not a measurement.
{"formula": "Mn3Pt4Zn", "space_group": "Pmmm", "property": "orbital make-up of the electronic states", "method": {"name": "r²SCAN, with Löwdin's projections of the states", "program": "our DFT code", "known_error": "In our tests on 61 crystals, our DFT code and VASP agreed within 0.05 eV on a centre and 1 point on a share nine times in ten, but another choice of orbitals often changes a share by 10 to 60% of itself, and typically moves a centre by 0.1 eV, or by 0.3 for an early metal's d and 0.7 for a metal's p."}, "notes": ["Our DFT code projects the states on free atoms' orbitals, made orthogonal by Löwdin's method, and our own script averages over energy, so counts and shares are approximate.", "A shell's centre is the mean energy of the middle 80% of its filled states, over all its element's atoms, and its marks are the means around their 10% and 90% points. Its count includes its share of the bonds, so a formally empty shell has one too.", "In our tests against measurement (in arXiv:1505.05245 and arXiv:2007.11150), r²SCAN put the d states of Zn and Cd 1.6 to 3.2 eV too high.", "Energies are from the Fermi level, and states are counted down to −12 eV, or −17 for Zn 3d. A shell may have gaps between its marks, so its centre is a mean and needn't be a level. Weight in a distant band can pull a mark far out, and the centre too.", "Densities of states are of both spins, and are converged to about 5%, except beside narrow peaks and in dips. Those at the Fermi level are averaged over about 0.1 eV, so beside a steep edge they take in its tail.", "These states are calculated without spin–orbit coupling, which would split Pt 5d.", "The remaining notes are on the crystal's structure and ground state.", "r²SCAN can give a metal moments that are too large, or that the real one lacks, and can choose the wrong order.", "r²SCAN's large moments on Mn made several metals' volumes over 5% too large in our tests."], "caution": "Some of these results are doubtful; see the notes after them.", "values": {"filled_shells": {"Mn 3d": {"electrons_per_atom": 5.5, "centre_eV": -3.53, "lower_mark_eV": -5.6, "upper_mark_eV": -1.6}, "Pt 5d": {"electrons_per_atom": 9.2, "centre_eV": -3.74, "lower_mark_eV": -5.9, "upper_mark_eV": -1.6}, "Zn 3d": {"electrons_per_atom": 10.0, "centre_eV": -7.54, "lower_mark_eV": -7.8, "upper_mark_eV": -6.4}}, "states_at_the_fermi_level_per_eV_per_atom": 0.16, "mean_states_per_eV_per_atom_in_ranges_from_the_fermi_level": {"−1.5 to 0 eV": 0.49, "−0.3 to 0 eV": 0.16, "0 to 0.3 eV": 0.18, "0 to 1.5 eV": 0.58}, "shares_at_the_fermi_level_percent": {"Pt 5d": 26, "Mn 3d": 21, "Zn 3d": 1, "the rest": 52}, "states_at_the_fermi_level_per_eV_per_atom_of_its_element": {"Mn 3d": 0.091, "Pt 5d": 0.087, "Zn 3d": 0.008}}, "structure": {"cell": {"a": 3.614, "b": 4.029, "c": 8.029}, "sites": [["Mn", "1a", 0, 0, 0], ["Mn", "2r", 0, 0.5, 0.2493], ["Pt", "1f", 0.5, 0.5, 0], ["Pt", "1h", 0.5, 0.5, 0.5], ["Pt", "2s", 0.5, 0, 0.2495], ["Zn", "1c", 0, 0, 0.5]], "relaxed_in": "r²SCAN", "starting_structure": "a calculated one from the Alexandria database"}, "ground_state": {"method": "r²SCAN", "program": "our DFT code", "energy_above_hull_meV_per_atom": 12, "magnetic_order": "ferrimagnetic"}, "notes_on_the_results": {"notes": ["Within 1.5 eV of the Fermi level the density of states, per eV and atom and averaged over about 0.1 eV, is highest (1.30) at +1.25 eV. Within 1.5 eV of the Fermi level it is lowest (0.16) at −0.20 eV.", "The rest of the states lies in shells that aren't named, such as most elements' outer s, or in no orbital, as between the atoms. At the Fermi level it is so large that the named shells are a poor description. Most metals' empty p shells aren't projected on, so their neighbours' counts and shares take in part of that weight."]}, "run_times": {"this_property": ["Our DFT code, r²SCAN single point with density of states (8 atoms, 450 k-points, 2,304-point k-mesh for the density of states, spin-polarised): 2.0 min on 16 vCPUs (Intel Xeon)."]}}